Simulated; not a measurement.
{"formula": "Sc11Nb3O24", "space_group": "P1", "property": "point defect", "of": {"defect": "Sc vacancy", "site": ["Sc", "1a", 0.02, 0.7955, 0.6767]}, "method": {"name": "HSE06 supercell at one k-point, with the atoms held where r²SCAN left them after a search in PBEsol, and corrected for its size", "program": "VASP 6.6.1, with our DFT code for the band gap and the permittivities, and pydefect 0.10.1 for the correction"}, "notes": ["At a charge of −1 or above, the vacancy's holes can bond the anions around it in many ways. So further starting structures brought those anions together, or moved one towards the empty site. The most promising new structures, if any, were also relaxed in r²SCAN, and count where it finds them clearly lower. A still lower one isn't ruled out.", "Only the nearest neighbours are listed, so longer bonds may be left out.", "The remaining notes are on the crystal's structure and ground state.", "In a wide-gap oxide of Ti, V, Nb, Ta, Mo or W, the gap in r²SCAN is typically 0 to 15% below the measured edge of absorption, by our tests."], "caution": "Some of these results are doubtful; see the notes after them.", "values": {"host_band_gap_eV": 4.8, "stable_charges": null, "transition_levels": [{"charges": "+3/+2", "above_valence_band_eV": 0.58, "below_conduction_band_eV": 4.21}, {"charges": "+2/+1", "above_valence_band_eV": 1.3, "below_conduction_band_eV": 3.5}, {"charges": "+1/0", "above_valence_band_eV": 1.39, "below_conduction_band_eV": 3.41}, {"charges": "0/-3", "above_valence_band_eV": null, "below_conduction_band_eV": null}]}, "structure": {"cell": {"a": 7.866, "b": 7.887, "c": 7.921, "alpha": 71.33, "beta": 72.25, "gamma": 72.31}, "sites": [["Sc", "1a", 0, 0, 0], ["Sc", "1a", 0.02, 0.7955, 0.6767], ["Sc", "1a", 0.1776, 0.3567, 0.8835], ["Sc", "1a", 0.2123, 0.1602, 0.5556], ["Sc", "1a", 0.3159, 0.971, 0.2177], ["Sc", "1a", 0.4994, 0.4954, 0.4864], ["Sc", "1a", 0.5347, 0.2833, 0.176], ["Sc", "1a", 0.6789, 0.8613, 0.3817], ["Sc", "1a", 0.7099, 0.6495, 0.0634], ["Sc", "1a", 0.8231, 0.4649, 0.7112], ["Sc", "1a", 0.8914, 0.1789, 0.3511], ["Nb", "1a", 0.0995, 0.5815, 0.2858], ["Nb", "1a", 0.3928, 0.6759, 0.8419], ["Nb", "1a", 0.6062, 0.0791, 0.7762], ["O", "1a", 0.0194, 0.2416, 0.7842], ["O", "1a", 0.0208, 0.3498, 0.4033], ["O", "1a", 0.0982, 0.1642, 0.1095], ["O", "1a", 0.1123, 0.9897, 0.4583], ["O", "1a", 0.1904, 0.8041, 0.1544], ["O", "1a", 0.2032, 0.8935, 0.7818], ["O", "1a", 0.2502, 0.5063, 0.0333], ["O", "1a", 0.2794, 0.5882, 0.6887], ["O", "1a", 0.3298, 0.4332, 0.3643], ["O", "1a", 0.3787, 0.2137, 0.6912], ["O", "1a", 0.4371, 0.0641, 0.3713], ["O", "1a", 0.4749, 0.1511, 0.0073], ["O", "1a", 0.52, 0.7443, 0.285], ["O", "1a", 0.5157, 0.8382, 0.8952], ["O", "1a", 0.588, 0.6626, 0.6169], ["O", "1a", 0.6056, 0.4887, 0.9466], ["O", "1a", 0.6918, 0.3027, 0.6441], ["O", "1a", 0.6911, 0.4024, 0.2686], ["O", "1a", 0.742, 0.9841, 0.5552], ["O", "1a", 0.7774, 0.0793, 0.1919], ["O", "1a", 0.8303, 0.9384, 0.8685], ["O", "1a", 0.8809, 0.7072, 0.1903], ["O", "1a", 0.9333, 0.5636, 0.8676], ["O", "1a", 0.9698, 0.6586, 0.5079]], "relaxed_in": "r²SCAN", "starting_structure": "a calculated one from the Materials Project"}, "ground_state": {"method": "r²SCAN", "program": "our DFT code", "energy_above_hull_meV_per_atom": 8, "magnetic_order": "none"}, "notes_on_the_results": {"notes": ["Charges from +3 to −3 were calculated, in a supercell of 114 atoms whose images lie 9.3 Å apart. There, at one mean-value k-point, away from Γ, VASP relaxed 69 defect structures with PBEsol, and then, with r²SCAN, the best at each charge that the defect held. A relaxation stops, often at its first step in the second functional, once it is predicted to gain under 4 meV more in the first or 8 meV in the second, and that gain is counted. One that runs out of steps may have up to 50 meV left. The size correction (after Kumagai and Oba) uses a static permittivity of 25 to 35 by axis. Of three sites it is on the one that is lowest at a charge of −3, by 0.19 and 0.20 eV in PBEsol. Its other charges were started only there, and on another site its levels may differ. Of the eleven sites that Sc has, only three were calculated.", "VASP then ran HSE06 on seven of the defect's structures and on the perfect cell, with the atoms held. Those are the states that were stable in r²SCAN or might become so, and the hybrid hasn't tested any other charge. The valence-band top is the perfect cell's highest level, moved by r²SCAN's step from its k-point to the true top, and the gap of 4.8 eV is HSE06's by our DFT code.", "The study in r²SCAN has these doubts. The closed shell at a charge of −1 came out unstable beside a stable open one, from whose structure it wasn't started. So a lower form or spin of it may have been missed, and its energy and levels aren't settled. With the Fermi level at the valence-band top, Nb on Sc's site and a distant vacancy of Nb together cost 3.1 eV less, so there this vacancy may turn into such a pair. The hybrid ran only on its structures, so a level beside a charge of −1 isn't settled here either.", "As the Fermi level rises through the gap, the defect's charge seems to go from +3 to +2, then +1, then 0, then −3. (+3/+2) lies 0.58 eV above the valence-band top and 4.21 eV below the conduction-band bottom. (+2/+1) lies 1.30 eV above the valence-band top and 3.50 eV below the conduction-band bottom. (+1/0) lies 1.39 eV above the valence-band top and 3.41 eV below the conduction-band bottom. (0/−3) isn't settled, and came out 1.66 eV above the valence-band top and 3.14 eV below the conduction-band bottom. It takes more than one electron at once (negative U), and there the charge −1 lies 0.16 eV higher and −2 lies 0.19 eV higher.", "Counting from the valence-band top, the study from r²SCAN's energies, in the same gap, has (+3/+2) at 0.38 eV; (+2/0) at 1.31 eV; (0/−3) at 1.53 eV. Not all of that study's levels are settled.", "At a charge of −3, its 6 nearest O (at first 2.02 to 2.28 Å away) move by up to 0.3 Å outwards. At a charge of 0, with one unpaired electron and 93% of the atoms' spin on two O, one O atom nearby moves 1.2 Å, and then has 1 O at 1.34 Å, while one other O atom moves 0.8 Å. At a charge of +1, one O atom nearby moves 1.9 Å, into the empty site, and then has 2 O at 1.44 to 1.48 Å. At a charge of +2, with one unpaired electron and 78% of the atoms' spin on two O, one O atom nearby moves 2.0 Å, into the empty site, and then has 2 O at 1.34 to 1.40 Å. At a charge of +3, one O atom nearby moves 1.3 Å towards the site, and then has 2 O at 1.41 to 1.63 Å, while 2 other O atoms move 0.7 to 1.1 Å, and 4 atoms have between them formed 2 O–O bonds of 1.37 to 1.41 Å.", "At a charge of +2, HSE06 leaves a force of 2.1 eV/Å, net of any in the perfect cell, on an atom, so that state might gain up to some tenths of an eV by relaxing.", "The charge +1 is stable by only 0.04 eV, which is within this method's error, so it may not be stable at all. In the study in r²SCAN, the last hole at a charge of +3 is bound hardly more deeply, if at all, than one that traps itself in the perfect crystal, which gains 0.62 eV with its self-interaction avoided. So it may belong or pass to the host, and that charge may not be stable. In such a compound of Nb, HSE06's gap may be too wide as well as too narrow, and the levels' depths err with it."], "on_the_method": {"known_error": "This sort of defect wasn't checked systematically, but donors' levels deeper than 0.1 eV were 0.3 eV from measured ones on average, and anion vacancies' 0.5 eV."}}, "run_times": {"this_property": ["Our DFT code, r²SCAN single point (38 atoms, 3×3×3 k-mesh): 71 s on 4 vCPUs (AMD EPYC).", "Our DFT code, HSE06 single point with band energies (38 atoms, 12 k-points, bands at 3 k-points): 5.1 min on 16 vCPUs (Intel Xeon).", "Our DFT code, r²SCAN single point with band energies (38 atoms, 60 k-points, bands at 4 k-points): 29 s on 16 vCPUs (AMD EPYC).", "Our DFT code, r²SCAN DFPT Γ-point phonons, permittivity and Born charges with their ground state (38 atoms, 3×3×3 k-mesh, further k-points of its own for the field's response): 4.9 min on 16 vCPUs (AMD EPYC).", "pydefect, finite-size charge corrections, 82 runs: 2 to 4 s each on 4 vCPUs, summing to 3.8 min.", "Its runs, timed or not, include those on the perfect crystal, and the semilocal search for the defect's structures."]}}